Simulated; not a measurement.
{"formula": "Cd3BeTe4", "space_group": "I-42m", "property": "point defect", "of": {"defect": "Cd on Te's site"}, "method": {"name": "HSE06 supercell at one k-point, with the atoms held where r²SCAN+rVV10 left them after a search in PBEsol, and corrected for its size", "program": "VASP 6.6.1, with our DFT code for the band gap and the permittivities, and pydefect 0.10.1 for the correction"}, "notes": ["Charges from +2 to −4 were calculated, in a supercell of 48 atoms whose images lie 11.8 Å apart. There, at one mean-value k-point, away from Γ, VASP relaxed 22 defect structures with PBEsol, and then, with r²SCAN+rVV10, the best at each charge that the defect held. A relaxation stops, often at its first step in the second functional, once it is predicted to gain under 4 meV more in the first or 8 meV in the second, and that gain is counted. One that runs out of steps may have up to 50 meV left. The size correction (after Kumagai and Oba) uses a static permittivity of 10.1 to 10.4 by axis.", "Only the nearest neighbours are listed, so longer bonds may be left out.", "The remaining notes are on the crystal's structure and ground state.", "The gap in r²SCAN+rVV10 is typically 20 to 30% too narrow, by our tests.", "With spin–orbit coupling a gap in r²SCAN+rVV10 is usually too narrow, so it needn't be nearer the real one than the gap without."], "caution": "Some of these results are doubtful; see the notes after them.", "values": {"host_band_gap_eV": 2.07, "stable_charges": [2, 1, 0, -1], "transition_levels": [{"charges": "+2/+1", "above_valence_band_eV": 1.05, "below_conduction_band_eV": 1.01}, {"charges": "+1/0", "above_valence_band_eV": 1.09, "below_conduction_band_eV": 0.98}, {"charges": "0/-1", "above_valence_band_eV": 1.65, "below_conduction_band_eV": 0.41}]}, "structure": {"cell": {"a": 6.305, "c": 12.496}, "sites": [["Cd", "2a", 0, 0, 0], ["Cd", "4d", 0, 0.5, 0.25], ["Be", "2b", 0, 0, 0.5], ["Te", "8i", 0.2248, 0.2248, 0.3857]], "relaxed_in": "r²SCAN+rVV10", "starting_structure": "a calculated one from the Alexandria database"}, "ground_state": {"method": "r²SCAN+rVV10", "program": "our DFT code", "energy_above_hull_meV_per_atom": 15, "magnetic_order": "none"}, "notes_on_the_results": {"notes": ["VASP then ran HSE06 on five of the defect's structures and on the perfect cell, with the atoms held. Those are the states that were stable in r²SCAN or might become so, and the hybrid hasn't tested any other charge. The valence-band top is the perfect cell's highest level, moved by r²SCAN's step from its k-point to the true top, and the gap of 2.1 eV is HSE06's by our DFT code. These values leave out spin–orbit coupling, which narrows the ground state's gap by 0.27 eV.", "As the Fermi level rises through the gap, the defect's charge goes from +2 to +1, then 0, then −1. (+2/+1) lies 1.05 eV above the valence-band top and 1.01 eV below the conduction-band bottom. (+1/0) lies 1.09 eV above the valence-band top and 0.98 eV below the conduction-band bottom. (0/−1) lies 1.65 eV above the valence-band top and 0.41 eV below the conduction-band bottom.", "Counting from the valence-band top, the study from r²SCAN+rVV10's energies, in the same gap, has (+2/+1) at 0.88 eV; (+1/0) at 0.93 eV; (0/−1) at 1.53 eV; (−1/−2) at 2.00 eV.", "At a charge of −1, with one unpaired electron and 63% of the atoms' spin on one Be and two Cd, it has 1 Be at 2.40 Å and 3 Cd at 2.71 to 2.89 Å, where Te had 1 Be at 2.46 Å and 3 Cd at 2.81 to 2.84 Å, and lies 0.6 Å off the site, and 2 Cd atoms have moved 0.8 to 0.9 Å off their sites. At a charge of 0, it has 1 Be at 2.41 Å and 3 Cd at 2.89 to 2.99 Å, where Te had 1 Be at 2.46 Å and 3 Cd at 2.81 to 2.84 Å, and lies 0.5 Å off the site, and 2 Cd atoms have moved 0.8 Å off their sites. At a charge of +1, with one unpaired electron and 63% of the atoms' spin on one Be and two Cd, it has 1 Be at 2.53 Å and 3 Cd at 2.87 to 3.13 Å, where Te had 1 Be at 2.46 Å and 3 Cd at 2.81 to 2.84 Å, and lies 0.3 Å off the site. At a charge of +2, it has 1 Be at 2.88 Å and 3 Cd at 2.99 to 3.53 Å, where Te had 1 Be at 2.46 Å and 3 Cd at 2.81 to 2.84 Å, and lies 0.3 Å off the site.", "The charge +1 is stable by only 0.02 eV, which is within this method's error, so it may not be stable at all."], "on_the_method": {"known_error": "This sort of defect wasn't checked systematically, but donors' levels deeper than 0.1 eV were 0.3 eV from measured ones on average, and anion vacancies' 0.5 eV."}}, "run_times": {"this_property": ["Our DFT code, r²SCAN single point, 2 runs (8 atoms): 8 s (36 k-points) and 11 s (147 k-points) on 4 vCPUs (AMD EPYC).", "Our DFT code, r²SCAN single point with band energies, 2 runs (8 atoms, 36 k-points): 7 s (bands at 3 k-points) and 16 s (bands at 39 k-points) on 4 vCPUs (AMD EPYC).", "Our DFT code, HSE06 single point with band energies (8 atoms, 75 k-points, bands at 2 k-points): 69 s on 16 vCPUs (AMD EPYC).", "Our DFT code, r²SCAN single point with band energies (8 atoms, 75 k-points, bands at 4 k-points): 9 s on 4 vCPUs (AMD EPYC).", "Our DFT code, r²SCAN DFPT Γ-point phonons, permittivity and Born charges with their ground state (8 atoms, 75 k-points, 6×6×6 k-mesh for the density and further k-points of its own for the field's response): 51 s on 16 vCPUs (AMD EPYC).", "pydefect, finite-size charge corrections, 35 runs: 2 to 4 s each on 4 vCPUs (AMD EPYC), summing to 79 s.", "Its runs, timed or not, include those on the perfect crystal, and the semilocal search for the defect's structures."]}}